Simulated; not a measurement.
{"formula": "CdV2O6", "space_group": "C2/m", "property": "point defect", "of": {"defect": "interstitial Cd"}, "method": {"name": "HSE06 supercell at one k-point, with the atoms held where r²SCAN left them after a search in PBEsol, and corrected for its size", "program": "VASP 6.6.1, with our DFT code for the band gap and the permittivities, and pydefect 0.10.1 for the correction"}, "notes": ["Charges from +2 to −2 were calculated, in a supercell of 72 atoms whose images lie 9.9 Å apart. There, at one mean-value k-point, away from Γ, VASP relaxed twelve defect structures with PBEsol, and then, with r²SCAN, the best at each charge that the defect held. A relaxation stops, often at its first step in the second functional, once it is predicted to gain under 4 meV more in the first or 8 meV in the second, and that gain is counted. One that runs out of steps may have up to 50 meV left. The size correction (after Kumagai and Oba) uses a static permittivity of 9 to 27 by axis.", "Each charge's spin was chosen at a k-point that splits degenerate levels, and in PBEsol unless another came close there, so a higher one may be the true one. Only its likeliest places were calculated, so a lower one may have been missed. Only the nearest neighbours are listed, so longer bonds may be left out.", "The remaining notes are on the crystal's structure and ground state.", "In our tests on thirteen oxides of pentavalent V, the gap in r²SCAN was from 13% narrower than the measured one to 30% wider, and more often wider."], "caution": "Some of these results are doubtful; see the notes after them.", "structure": {"cell": {"a": 9.403, "b": 3.538, "c": 6.979, "beta": 112.48}, "sites": [["Cd", "2a", 0, 0, 0], ["V", "4i", 0.1863, 0, 0.6398], ["O", "4i", 0.0298, 0, 0.6976], ["O", "4i", 0.3051, 0, 0.4361], ["O", "4i", 0.3338, 0, 0.8706]], "relaxed_in": "r²SCAN", "starting_structure": "a measured one from the Crystallography Open Database"}, "values": {"host_band_gap_eV": 3.69, "stable_charges": [2, 1, 0, -1], "transition_levels": [{"charges": "+2/+1", "above_valence_band_eV": 2.15, "below_conduction_band_eV": 1.53}, {"charges": "+1/0", "above_valence_band_eV": 2.56, "below_conduction_band_eV": 1.12}, {"charges": "0/-1", "above_valence_band_eV": 3.19, "below_conduction_band_eV": 0.5}]}, "ground_state": {"method": "r²SCAN", "program": "our DFT code", "energy_above_hull_meV_per_atom": 0, "magnetic_order": "none"}, "notes_on_the_results": {"notes": ["VASP then ran HSE06 on four of the defect's structures and on the perfect cell, with the atoms held. Those are the states that were stable in r²SCAN or might become so, and the hybrid hasn't tested any other charge. The valence-band top is the perfect cell's highest level, moved by r²SCAN's step from its k-point to the true top, and the gap of 3.7 eV is HSE06's by our DFT code.", "As the Fermi level rises through the gap, the defect's charge goes from +2 to +1, then 0, then −1. (+2/+1) lies 2.15 eV above the valence-band top and 1.53 eV below the conduction-band bottom. (+1/0) lies 2.56 eV above the valence-band top and 1.12 eV below the conduction-band bottom. (0/−1) lies 3.19 eV above the valence-band top and 0.50 eV below the conduction-band bottom.", "Counting from the valence-band top, the study from r²SCAN's energies, in the same gap, has (+2/+1) at 2.47 eV; (+1/0) at 2.73 eV.", "At a charge of +2, it has 6 O at 2.10 to 2.48 Å. At a charge of +1, with one unpaired electron and 76% of the atoms' spin on one V, it has 5 O at 2.07 to 2.53 Å. At a charge of 0, with two unpaired electrons and 77% of the atoms' spin on two V, it has 5 O at 2.08 to 2.51 Å. At a charge of −1, with three unpaired electrons and 77% of the atoms' spin on three V, it has 5 O at 2.09 to 2.51 Å.", "At a charge of −1, HSE06 leaves a force of 1.6 eV/Å, net of any in the perfect cell, on an atom, so that state might gain up to some tenths of an eV by relaxing.", "The study in r²SCAN doesn't count a charge of −1, since a carrier is too loosely held there. By that study one electron traps itself in the perfect crystal, and gains 0.32 eV. So the last electron may belong or pass to the host, and that charge may not be stable. In such a compound of V, HSE06's gap may be too wide as well as too narrow, and the levels' depths err with it.", "Another form of this crystal is 1 meV per atom lower, so this one may be unstable to a distortion that this supercell can't hold."], "on_the_method": {"known_error": "This sort of defect wasn't checked systematically, but donors' levels deeper than 0.1 eV were 0.3 eV from measured ones on average, and anion vacancies' 0.5 eV."}}, "run_times": {"this_property": ["Our DFT code, r²SCAN single point (9 atoms, 100 k-points): 6 s on 4 vCPUs (Intel Xeon 6975P-C).", "Our DFT code, HSE06 single point with band energies (9 atoms, 100 k-points, bands at 6 k-points): 36 s on 16 vCPUs (AMD EPYC).", "Our DFT code, r²SCAN single point with band energies (9 atoms, 225 k-points, bands at 4 k-points): 15 s on 4 vCPUs (Intel Xeon Platinum 8259CL).", "Our DFT code, r²SCAN DFPT Γ-point phonons, permittivity and Born charges with their ground state (9 atoms, 144 k-points, further k-points of its own for the field's response): 14 s on 16 vCPUs (AMD EPYC).", "pydefect, finite-size charge corrections, 15 runs: 2 to 4 s each on 4 vCPUs, summing to 36 s.", "Its runs, timed or not, include those on the perfect crystal, and the semilocal search for the defect's structures."]}}